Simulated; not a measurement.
{"formula": "LaPdAs", "space_group": "P6_3/mmc", "property": "surface energy and work function", "of": {"face": "(1 0 -1 0)", "termination": "PdAs, with 2 La at 1.27 Å beneath it as cut"}, "method": {"name": "r²SCAN on a slab", "program": "dft", "known_error": "In our r²SCAN tests, work functions were 0.2 eV too low on average and up to 0.7 (37 faces of 16 crystals), and five elements' mean surface energies within 21% of measurement; compounds' are untested."}, "notes": ["The surface stress is rough: in our test on one face of a metal, it went from 0.8 to 1.9 N/m with the mesh and the thickness.", "The cut breaks 11.3 La–As (3.24 Å), 11.3 La–Pd (3.24 Å) and 11.3 Pd–As (2.54 Å) bonds per nm², for the two new faces together.", "The slab is bare and stoichiometric. A learned potential (PET-OMat) chose its cut and starting positions, from which r²SCAN relaxed it. A reconstruction may have been missed, and no other thickness was tried."], "caution": "Some of these results are doubtful; see the notes after them.", "structure": {"cell": {"a": 4.407, "c": 8.007}, "sites": [["La", "2a", 0, 0, 0], ["Pd", "2c", "1/3", "2/3", 0.25], ["As", "2d", "1/3", "2/3", 0.75]], "relaxed_in": "r²SCAN", "starting_structure": "a calculated one from the Materials Project", "slab": {"atoms": 48, "thickness_A": 15.3, "surface_cell": {"a": 8.01, "b": 8.81, "gamma": 90.0}}}, "values": {"surface_energy_J_per_m2": 1.31, "work_function_eV": 4.01, "tensile_surface_stress_averaged_over_directions_N_per_m": 0.1, "outer_atoms_move_out_from_slab_middle_A": {"Pd": -0.36, "As": -0.06}}, "ground_state": {"method": "r²SCAN", "program": "dft", "energy_above_hull_meV_per_atom": 0, "magnetic_order": "none"}, "notes_on_the_results": {"notes": ["Relaxing forms new Pd–As bonds of 2.63 Å in place of severed ones, and doubles the face's cell.", "It moves Pd atoms by up to 1.2 Å, so the values are of a face that has rearranged, and may no longer end as it was cut.", "The slab has a gap of 0.17 eV, at whose middle the Fermi level is taken.", "Another cut of this face gives 1.43 J/m²."]}, "run_times": {"this_property": ["The learned potential PET-OMat, first guess at the structure, which DFT may not use (6 atoms): 9 s on 4 vCPUs (AMD EPYC).", "The learned potential PET-OMat, screening and relaxations of candidate slabs, 3 runs (at most 112 atoms): from 21 s (1 face) to 2.8 min (13 faces) on 16 vCPUs, summing to 4.1 min.", "r²SCAN relaxation in a fixed cell, 4 runs (cell with vacuum): from 54 s (24 atoms, 45 k-points, 6 steps) to 3.2 min (48 atoms, 25 k-points, 6 steps) on 16 vCPUs (AMD EPYC), summing to 7.2 min.", "r²SCAN single point, 6 runs: from 27 s (12 atoms, 936 k-points) to 2.8 min (48 atoms, 49 k-points, cell with vacuum) on 16 vCPUs (AMD EPYC), summing to 7.0 min.", "r²SCAN single point, 2 runs (6 atoms): 66 s (1,547 k-points) and 1.8 min (1,560 k-points) on 4 vCPUs (AMD EPYC).", "r²SCAN single point with band energies, 2 runs (cell with vacuum): 2.0 min (24 atoms, 91 k-points, bands at 26 k-points) and 2.5 min (48 atoms, 49 k-points, bands at 16 k-points) on 16 vCPUs (AMD EPYC).", "Together these used 6.3 vCPU-hours.", "These runs were for 4 cuts of its faces together."]}}